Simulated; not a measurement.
{"formula": "Zr5VFe4", "space_group": "P4/mmm", "property": "magnetic ground state among collinear orders", "method": {"name": "r²SCAN", "program": "dft", "known_error": "On metals of V to Ni other than oxides and halides in our tests, it told rightly whether a magnet has a net moment or is an antiferromagnet in 82 of 96, made strong magnets' net moments 14% too large on average, and gave moments to 13 of 22 that have no magnetic order. Its competing phases and elements may have used any of our builds. Put on one zero, their energies agreed within 0.13 meV per atom in nine of ten, but about one magnetic run in fifty ended in another state."}, "notes": ["The moments are spins alone, and a site's is that within a sphere whose radius is about 0.4 of its atom's shortest bond.", "A label such as Zr1 counts that element's sites, in the structure's order.", "The polarisation is averaged over about 0.1 eV, and is negative since it favours the spin of the negative moments.", "Moments that are too large can reverse the polarisation's sign, as they do in iron.", "r²SCAN puts the magnetic metals Cr, Fe and Co too low in energy beside many of their compounds, so one that has been made can seem unstable, most of all where that element is among its competing phases.", "In our tests r²SCAN made most magnetic metals' net moments too large, a few by over half. A weak moment can be several times too large, and even a large one may not be real."], "caution": "Some of these results are doubtful; see the notes after them.", "structure": {"cell": {"a": 3.238, "c": 16.078}, "sites": [["Zr", "1a", 0, 0, 0], ["Zr", "2g", 0, 0, 0.1948], ["Zr", "2g", 0, 0, 0.3892], ["V", "1d", 0.5, 0.5, 0.5], ["Fe", "2h", 0.5, 0.5, 0.099], ["Fe", "2h", 0.5, 0.5, 0.2952]], "relaxed_in": "r²SCAN", "starting_structure": "a guess, made by putting other elements into a known structure and scaling its cell"}, "values": {"magnetic_order": "ferrimagnetic", "kind_of_order_is_decided_in_this_method": true, "net_moment_μB_per_formula_unit": 0.01, "magnetisation_T": 0.0, "site_moments_μB": {"Zr1": -0.46, "Zr2": -0.05, "Zr3": 0.24, "V": [2.44, -2.34], "Fe1": 1.54, "Fe2": [-1.46, -1.57]}, "spin_polarisation_at_fermi_level_percent": -16, "list_of_orders": [{"order": "the ground state's order (spins opposed in none of the Fe1–Fe1 pairs at 3.14 Å, all of the Fe1–Fe2 pairs at 3.15 Å, all of the V–V pairs at 3.24 Å and half of the Fe2–V pairs at 3.27 Å)", "energy_meV_per_magnetic_atom": -61}, {"order": "spins opposed in all of the Fe1–Fe1 pairs at 3.14 Å, all of the Fe1–Fe2 pairs at 3.15 Å, none of the V–V pairs at 3.24 Å and half of the Fe2–V pairs at 3.27 Å", "energy_meV_per_magnetic_atom": -24}, {"order": "spins opposed in none of the Fe1–Fe1 pairs at 3.14 Å, all of the Fe1–Fe2 pairs at 3.15 Å, none of the V–V pairs at 3.24 Å and none of the Fe2–V pairs at 3.27 Å", "energy_meV_per_magnetic_atom": -15.8}, {"order": "parallel spins on V, Fe1 and Fe2 with Zr1 and Zr2 opposed (1.8 μB on Fe)", "energy_meV_per_magnetic_atom": 0}, {"order": "Fe opposed to V (spins opposed in none of the Fe1–Fe1 pairs at 3.14 Å, none of the Fe1–Fe2 pairs at 3.15 Å, none of the V–V pairs at 3.24 Å and all of the Fe2–V pairs at 3.27 Å)", "energy_meV_per_magnetic_atom": 6.7}]}, "ground_state": {"method": "r²SCAN", "program": "dft", "energy_above_hull_meV_per_atom": 96}, "notes_on_the_results": {"notes": ["By their coarse meshes of k-points, the list's energies can be several meV off.", "Spins are opposed in all of the Fe1–Fe2 pairs at 3.15 Å and in none of the Fe1–Fe1 pairs at 3.18 Å.", "This is the lowest state found from 47 collinear starts. The list's distances and energies, per V or Fe atom, are from rougher runs with fewer k-points, on one structure close to the final one. With the two compared states relaxed and with the full k-points, this state lies 54 meV per V or Fe atom below the state whose large V and Fe spins are parallel. The list leaves out further states, from −12.5 up."]}}